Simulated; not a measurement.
{"formula": "IrSi3", "space_group": "P6_3mc", "property": "relaxed structure and ground state", "method": {"name": "LAK", "program": "VASP 6.6.1", "in_general": "The crystal is relaxed with density functional theory in VASP, a plane-wave PAW code, using LAK, a meta-GGA functional, with spin. DFT starts from a learned potential's guess (PET-MAD or PET-OMat) where that lies near the starting structure, and from the starting structure too where the guess goes far. A few collinear magnetic orders are tried wherever a moment survives, and the relaxation keeps the starting symmetry unless such an order lowers it. All this is at 0 K, for perfectly ordered crystals, without zero-point energy, spin–orbit coupling, a Hubbard U or long-range dispersion forces. VASP gives the energies, forces and stresses, and our own optimiser moves the atoms and the cell, with the stress corrected for the finite cutoff."}, "structure": {"cell": {"a": 4.725, "c": 6.466}, "sites": [["Ir", "2b", "1/3", "2/3", 0], ["Si", "6c", 0.1677, 0.8323, 0.3236]], "relaxed_in": "LAK", "starting_structure": "a calculated one from the Materials Project", "before_relaxation": {"space_group": "P6_3mc", "cell": {"a": 4.778, "c": 6.423}, "sites": [["Ir", "2b", "1/3", "2/3", 0], ["Si", "6c", 0.1673, 0.8327, 0.3268]]}}, "values": {"volume_Å3_per_atom": 15.62, "density_g_per_cm3": 7.35, "formation_energy_eV_per_atom": 0.173, "band_gap_eV": 0.0, "magnetic_order": "none"}, "notes_on_the_results": {"notes": ["Relaxed IrSi₃: space group P6_3mc, 8 atoms in the primitive cell, 15.62 Å³ per atom, 7.35 g/cm³", "Neighbours: Ir has 9 Si (3 at 2.49 and 6 at 2.62 Å). Si has 4 Si (2 at 2.35 and 2 at 2.38 Å) and 3 Ir (1 at 2.49 and 2 at 2.62 Å).", "Formation energy: 0.173 eV per atom, from fcc Ir (space group Fm-3m) and Si (space group Fd-3m).", "Magnetism: no moments survive from a start with parallel spins.", "Band gap (LAK): none, so it is a metal. The density of states at the Fermi level, averaged over about 0.1 eV, is 0.72 per eV per atom."]}, "run_times": {"this_calculation": ["The learned potential PET-MAD, first guess at the structure, which DFT may not use (8 atoms): 11 s on 4 vCPUs (Intel Xeon).", "VASP, LAK single point, 2 runs (8 atoms): 39 s (48 k-points, spin-polarised, light settings) and 86 s (486 k-points) on 4 vCPUs.", "The learned potential PET-OMat, finite-difference Hessian to precondition DFT's relaxation (8 atoms): 9 s on 4 vCPUs (Intel Xeon).", "VASP, LAK relaxation (8 atoms, 245 k-points, 4 steps): 2.5 min on 4 vCPUs (Intel Xeon).", "VASP, LAK single point with band energies (8 atoms, 486 k-points, bands at 100 k-points): 4.2 min on 4 vCPUs (AMD EPYC).", "Together these used 36 vCPU-minutes."]}}